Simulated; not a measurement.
{"formula": "Tl3UNp2S6", "space_group": "C2/m", "property": "orbital make-up of the electronic states", "method": {"name": "r²SCAN+rVV10, with Löwdin's projections of the states", "program": "our DFT code", "known_error": "In our tests on 61 crystals, our DFT code and VASP agreed within 0.05 eV on a centre and 1 point on a share nine times in ten, but another choice of orbitals often changes a share by 10 to 60% of itself, and typically moves a centre by 0.1 eV, or by 0.3 for an early metal's d and 0.7 for a metal's p."}, "notes": ["Our DFT code projects the states on free atoms' orbitals, made orthogonal by Löwdin's method, and our own script averages over energy, so counts and shares are approximate.", "A shell's centre is the mean energy of the middle 80% of its filled states, over all its element's atoms, and its marks are the means around their 10% and 90% points. Its count includes its share of the bonds, so a formally empty shell has one too.", "Energies are from the valence-band top, and states are counted down to −12 eV, or −17 for Tl 6s, Tl 6p, U 6d, Np 6d and S 3p. A shell may have gaps between its marks, so its centre is a mean and needn't be a level. Weight in a distant band can pull a mark far out, and the centre too.", "In reality the 5f states of U and Np are much changed by spin–orbit coupling and by correlation, which are left out, so their figures are only a rough guide.", "The shares of the highest filled and the lowest empty state are means over any states that are degenerate with them. Those within 0.3 eV can differ, since a flatter band nearby can outweigh that state.", "The rest of the states lies in shells that aren't named, such as most elements' outer s, or in no orbital, as between the atoms. Most metals' empty p shells aren't projected on, so their neighbours' counts and shares take in part of that weight.", "The d shells of U and Np are wide enough to take in part of the neighbours' states, so their weight in the filled states can be too high.", "These states are calculated without spin–orbit coupling, which would split Tl 6p, and could mix or swap the make-up of the band edges.", "The remaining notes are on the crystal's structure and ground state.", "A partly filled 5f shell has several states in r²SCAN, and a calculation can end in one that is up to 0.1 eV per atom above the lowest, with another gap and another ranking of the magnetic orders.", "The ground state's moments on uranium and neptunium are the spins alone, without the orbital moments that spin–orbit coupling brings. The real moments on uranium and neptunium, and their order, may be quite different, or they may vanish.", "r²SCAN+rVV10 can choose the wrong magnetic order, or give one to a crystal that really has none."], "caution": "The crystal's structure or ground state is in some doubt; see the notes after the results.", "values": {"filled_shells": {"Tl 6s": {"electrons_per_atom": 1.9, "centre_eV": -5.72, "lower_mark_eV": -7.3, "upper_mark_eV": -2.6}, "Tl 6p": {"electrons_per_atom": 0.9, "centre_eV": null, "lower_mark_eV": null, "upper_mark_eV": -2.8}, "U 6d": {"electrons_per_atom": 2.1, "centre_eV": null, "lower_mark_eV": null, "upper_mark_eV": -2.5}, "U 5f": {"electrons_per_atom": 3.1, "centre_eV": -0.59, "lower_mark_eV": -3.0, "upper_mark_eV": -0.1}, "Np 6d": {"electrons_per_atom": 1.9, "centre_eV": null, "lower_mark_eV": null, "upper_mark_eV": -2.1}, "Np 5f": {"electrons_per_atom": 4.2, "centre_eV": -1.06, "lower_mark_eV": -2.5, "upper_mark_eV": -0.7}, "S 3p": {"electrons_per_atom": 4.5, "centre_eV": -3.81, "lower_mark_eV": -5.4, "upper_mark_eV": -2.7}}, "shares_within_0.3_eV_of_the_valence_band_top_percent": {"U 5f": 69, "Np 5f": 13, "Np 6d": 7, "S 3p": 7, "Tl 6p": 2, "U 6d": 1, "the rest": 2}, "shares_within_0.3_eV_of_the_conduction_band_bottom_percent": {"Np 5f": 34, "Np 6d": 18, "Tl 6p": 12, "U 5f": 12, "U 6d": 10, "S 3p": 7, "the rest": 6}, "shares_of_the_highest_filled_state_percent": {"U 5f": 56, "Np 5f": 27, "S 3p": 13, "Np 6d": 2, "Tl 6p": 1, "the rest": 1}, "shares_of_the_lowest_empty_state_percent": {"Np 6d": 36, "U 6d": 21, "S 3p": 13, "Np 5f": 9, "U 5f": 6, "Tl 6p": 5, "the rest": 10}, "other_spins_edge_below_the_valence_band_top_eV": 1.74, "other_spins_edge_above_the_conduction_band_bottom_eV": 0.26, "top_and_bottom_have_opposite_spins": false}, "structure": {"cell": {"a": 7.111, "b": 12.303, "c": 7.796, "beta": 107.62}, "sites": [["Tl", "2a", 0, 0, 0], ["Tl", "4g", 0, 0.3331, 0], ["U", "2d", 0, 0.5, 0.5], ["Np", "4h", 0, 0.1669, 0.5], ["S", "4i", 0.2366, 0, 0.7035], ["S", "8j", 0.2334, 0.3341, 0.7036]], "relaxed_in": "r²SCAN+rVV10", "starting_structure": "a calculated one from the Alexandria database"}, "ground_state": {"method": "r²SCAN+rVV10", "program": "our DFT code", "energy_above_hull_meV_per_atom": 41, "magnetic_order": "ferromagnetic", "kind_of_order_is_decided_in_this_method": false}, "notes_on_the_results": {"notes": ["Part of Tl 6p lies far down, among the s bands, which pull its lower mark down to −13.4 eV, and can pull its centre too, which comes out at −5.59 eV, so neither is given as a value.", "Part of U 6d lies far down, among the s bands, which pull its lower mark down to −13.6 eV, and can pull its centre too, which comes out at −5.45 eV, so neither is given as a value.", "Part of Np 6d lies far down, among the s bands, which pull its lower mark down to −13.6 eV, and can pull its centre too, which comes out at −5.29 eV, so neither is given as a value.", "The remaining notes are on the crystal's structure and ground state.", "The magnetic order is undecided, since an order that lay near or below parallel spins in rougher runs has no final run on this structure.", "A distortion to a lower symmetry shifts atoms by up to 0.02 Å, which is averaged out in the structure that is given.", "r²SCAN puts the filled 5f levels of uranium and neptunium too high and the empty ones too low, so the real gap may be much wider than r²SCAN's. The ground state leaves out spin–orbit coupling, which may narrow or close its gap."]}, "run_times": {"this_property": ["Our DFT code, r²SCAN+rVV10 single point with density of states (24 atoms, 48 k-points, 320-point k-mesh for the density of states, spin-polarised): 25 min on 16 vCPUs (AMD EPYC)."]}}